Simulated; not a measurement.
{"formula": "FeGeF4", "space_group": "C2/c", "property": "orbital make-up of the electronic states", "method": {"name": "r²SCAN+U+rVV10 (U = 2.5 eV on Fe), with Löwdin's projections of the states", "program": "our DFT code", "known_error": "In our tests on eleven compounds of Cr to Ni, VASP's U, which acts on other orbitals than our DFT code's, gave the d states 1 to 9 points more of the valence edge, in one made the lowest empty state another band's, and moved the d states' centre up by up to 0.4 eV and the anion's p down by up to 0.6 in the five where those were compared, while another choice of orbitals often changes a share by 10 to 60% of itself."}, "notes": ["Our DFT code projects the states on free atoms' orbitals, made orthogonal by Löwdin's method, and our own script averages over energy, so counts and shares are approximate.", "A shell's centre is the mean energy of the middle 80% of its filled states, over all its element's atoms, and its marks are the means around their 10% and 90% points. Its count includes its share of the bonds, so a formally empty shell has one too.", "What a shell has below the lowest energy that is counted, as in the 2s bands of N, O and F, is left out, so its count can be short.", "Energies are from the valence-band top, and states are counted down to −12 eV, or −17 for Ge 4s. A shell may have gaps between its marks, so its centre is a mean and needn't be a level. Weight in a distant band can pull a mark far out, and the centre too.", "The U lowers the filled states of the shell that it acts on and raises the empty ones, so these figures depend on its size.", "The shares of the highest filled and the lowest empty state are means over any states that are degenerate with them. Those within 0.3 eV can differ, since a flatter band nearby can outweigh that state.", "The rest of the states lies in shells that aren't named, such as most elements' outer s, or in no orbital, as between the atoms. Most metals' empty p shells aren't projected on, so their neighbours' counts and shares take in part of that weight.", "The remaining notes are on the crystal's structure and ground state.", "In our tests on five chlorides and bromides, the gap in r²SCAN with a U was up to 1.5 eV too narrow. We have tested no fluoride, whose gap may be several eV too narrow.", "r²SCAN+U+rVV10 can choose the wrong magnetic order, or give one to a crystal that really has none."], "caution": "The crystal's structure or ground state is in some doubt; see the notes after the results.", "structure": {"cell": {"a": 6.869, "b": 13.56, "c": 4.599, "beta": 129.04}, "sites": [["Fe", "4e", 0, 0.1854, 0.25], ["Ge", "4e", 0, 0.5884, 0.25], ["F", "8f", 0.1425, 0.3087, 0.6404], ["F", "8f", 0.1839, 0.1095, 0.7094]], "relaxed_in": "r²SCAN+U+rVV10 (U = 2.5 eV on Fe)", "starting_structure": "a calculated one from the Alexandria database"}, "values": {"filled_shells": {"Fe 3d": {"electrons_per_atom": 6.1, "centre_eV": -3.32, "lower_mark_eV": -6.5, "upper_mark_eV": -0.4}, "Ge 4s": {"electrons_per_atom": 1.6, "centre_eV": -4.94, "lower_mark_eV": -9.5, "upper_mark_eV": -0.7}, "Ge 4p": {"electrons_per_atom": 1.0, "centre_eV": -4.9, "lower_mark_eV": -7.2, "upper_mark_eV": -1.3}, "F 2p": {"electrons_per_atom": 5.7, "centre_eV": -5.21, "lower_mark_eV": -7.5, "upper_mark_eV": -3.2}}, "shares_within_0.3_eV_of_the_valence_band_top_percent": {"Fe 3d": 88, "F 2p": 7, "Ge 4s": 3, "Ge 4p": 1, "the rest": 1}, "shares_within_0.3_eV_of_the_conduction_band_bottom_percent": {"Ge 4p": 41, "Fe 3d": 34, "F 2p": 7, "Ge 4s": 2, "the rest": 16}, "shares_of_the_highest_filled_state_percent": {"Fe 3d": 94, "F 2p": 6}, "shares_of_the_lowest_empty_state_percent": {"Ge 4p": 53, "Fe 3d": 16, "F 2p": 8, "Ge 4s": 1, "the rest": 22}}, "ground_state": {"method": "r²SCAN+U+rVV10", "program": "our DFT code", "energy_above_hull_meV_per_atom": 131, "magnetic_order": "antiferromagnetic"}, "notes_on_the_results": {"notes": ["The remaining notes are on the crystal's structure and ground state.", "The electrons with a U may settle in several states, and this is the lowest that a search found in this cell."]}, "run_times": {"this_property": ["Our DFT code, r²SCAN+U+rVV10 single point with density of states (24 atoms, 60 k-points, 616-point k-mesh for the density of states, spin-polarised): 3.3 min on 16 vCPUs (AMD EPYC)."]}}